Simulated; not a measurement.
{"formula": "La8FeNi2", "space_group": "C2/m", "property": "a calculation that gave no result", "of": {"calculation": "a calculation of field gradients", "settings": {"element": "La", "spin_orbit": false}}, "method": {"name": "a calculation of field gradients, for the crystal as relaxed in r²SCAN", "program": "dft"}, "notes": ["The remaining notes are on the crystal's structure and ground state.", "r²SCAN puts the magnetic metals Cr, Fe and Co too low in energy beside many of their compounds, so one that has been made can seem unstable, most of all where that element is among its competing phases.", "r²SCAN can give a metal moments that are too large, or that the real one lacks, and can choose the wrong order."], "caution": "The crystal's structure or ground state is in some doubt; see the notes after the results.", "structure": {"cell": {"a": 13.091, "b": 7.335, "c": 7.28, "beta": 89.87}, "sites": [["La", "4i", 0.2019, 0, 0.8868], ["La", "4i", 0.2857, 0, 0.4051], ["La", "8j", 0.0373, 0.2535, 0.2525], ["Fe", "2a", 0, 0, 0], ["Ni", "4i", 0.0989, 0, 0.5568]], "relaxed_in": "r²SCAN", "starting_structure": "a calculated one from the Alexandria database"}, "ground_state": {"method": "r²SCAN", "program": "dft", "energy_above_hull_meV_per_atom": 120, "magnetic_order": "antiferromagnetic"}, "notes_on_the_results": {"notes": ["The electrons settled in another state when they were calculated again.", "The remaining notes are on the crystal's structure and ground state.", "Against the structure on which the magnetic orders were first compared, the lowest one's relaxation strains the crystal by up to 2.6% and shifts atoms by up to 0.08 Å."]}, "run_times": {"this_calculation": ["r²SCAN single point with electric field gradients, 2 runs (22 atoms, 128 k-points, spin-polarised): 3.7 to 17 min each on 16 vCPUs."]}}